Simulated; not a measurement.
{"formula": "C4H12O14P2Zn", "space_group": "P-1", "property": "spin–orbit splittings at the band edges", "method": {"name": "r²SCAN with spin–orbit coupling", "program": "dft", "known_error": "In our tests on 11 semiconductors with no atom heavier than tellurium, r²SCAN's split-off energies were typically 5% under the measured ones (in Carrier and Wei, arXiv:cond-mat/0403409), while its gaps are usually too narrow, and its spin splittings have had only one test against measurement (Sakano et al., arXiv:1205.3005)."}, "notes": ["The bands, and so the gap, were made self-consistent with spin–orbit coupling, with no atom moved.", "The crystal has an inversion, which with time reversal keeps every level twofold, so no band's spins are split.", "Coordinates of k are in the reciprocal axes of the conventional cell.", "The remaining notes are on the crystal's structure and ground state.", "The gap in r²SCAN+rVV10 is typically 20 to 30% too narrow, by our tests."], "structure": {"cell": {"a": 5.085, "b": 5.202, "c": 11.654, "alpha": 79.33, "beta": 88.55, "gamma": 84.78}, "sites": [["Zn", "1a", 0, 0, 0], ["H", "2i", 0.0227, 0.8682, 0.6904], ["H", "2i", 0.19, 0.2389, 0.4049], ["H", "2i", 0.2052, 0.2365, 0.8012], ["H", "2i", 0.3867, 0.8324, 0.8232], ["H", "2i", 0.4394, 0.1736, 0.8915], ["H", "2i", 0.4493, 0.7228, 0.4641], ["C", "2i", 0.0254, 0.3028, 0.3447], ["C", "2i", 0.2081, 0.6042, 0.5879], ["P", "2i", 0.2645, 0.4423, 0.1459], ["O", "2i", 0.0898, 0.5124, 0.2555], ["O", "2i", 0.1432, 0.2382, 0.0963], ["O", "2i", 0.2924, 0.7077, 0.0709], ["O", "2i", 0.2813, 0.1021, 0.8641], ["O", "2i", 0.2938, 0.792, 0.5092], ["O", "2i", 0.3008, 0.3741, 0.6044], ["O", "2i", 0.4625, 0.669, 0.7959]], "relaxed_in": "r²SCAN+rVV10", "starting_structure": "a measured one from the Crystallography Open Database"}, "values": {"r²SCAN_gap_without_the_coupling_eV": 4.86, "r²SCAN_gap_with_the_coupling_eV": 4.86, "valence_top_at": "Γ", "conduction_bottom_at": "zone-boundary point k = (0.5, 0.5, 0)", "valence_spin_splitting_meV": 0, "valence_spin_splitting_coefficient_α_eV_Å": 0, "conduction_spin_splitting_meV": 0, "conduction_spin_splitting_coefficient_α_eV_Å": 0}, "ground_state": {"method": "r²SCAN+rVV10", "program": "dft", "energy_above_hull_meV_per_atom": 83, "magnetic_order": "none"}, "notes_on_the_results": {"notes": ["Without the coupling, neither edge is a threefold level that lies clear of the other bands, so no split-off energy is given.", "The remaining notes are on the crystal's structure and ground state.", "Its volume ends 5% smaller than in the measured structure from which it began. The calculation leaves out thermal and zero-point expansion."]}, "run_times": {"this_property": ["r²SCAN single point, 2 runs (33 atoms): 12 s (36 k-points) and 13 s (140 k-points) on 16 vCPUs (AMD EPYC).", "r²SCAN single point with band energies, 3 runs (33 atoms, 36 k-points): from 8 s (bands at 30 k-points) to 14 s (bands at 134 k-points) on 16 vCPUs (AMD EPYC), summing to 30 s.", "r²SCAN+SOC single point with band energies (33 atoms, 36 k-points, with a search for the band edges over many further k-points): 23 s on 16 vCPUs (AMD EPYC).", "Together these used 21 vCPU-minutes."]}}